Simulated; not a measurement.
{"formula": "La2ZnO4", "space_group": "Pnma", "property": "dielectric response", "method": {"name": "r²SCAN perturbation theory, at 0 K", "program": "dft", "known_error": "In our tests against measurements, in r²SCAN, electronic permittivities of main-group and closed-shell compounds were typically 4% too high (65 crystals), and static ones under 20 were 4% off (85, mostly measured at room temperature)."}, "notes": ["The indices and the reflectance, at normal incidence, hold well below the gap and above the vibrations, and the polarisability is by Clausius and Mossotti's relation. A single permittivity is a mean over directions, and the single index and the reflectance follow from the mean electronic permittivity. The principal indices are listed lowest first, and the birefringence is their spread.", "Tensors have x along a and y in the plane of a and b, and a Born tensor is that of the atom at its site's listed position, with a row for each direction of the field. An element's sites are numbered in the structure's order.", "The listed frequencies are harmonic, at Γ and transverse, with each degenerate set given once. Stability away from Γ wasn't calculated.", "The remaining notes are on the crystal's structure and ground state.", "The gap in r²SCAN is typically 20 to 30% too narrow, by our tests."], "caution": "Some of these results are doubtful; see the notes after them.", "structure": {"cell": {"a": 11.389, "b": 3.835, "c": 11.044}, "sites": [["La", "4c", 0.0972, 0.25, 0.1935], ["La", "4c", 0.113, 0.25, 0.5931], ["Zn", "4c", 0.1896, 0.25, 0.8838], ["O", "4c", 0.0177, 0.25, 0.3932], ["O", "4c", 0.0339, 0.25, 0.8268], ["O", "4c", 0.2535, 0.25, 0.0368], ["O", "4c", 0.2799, 0.25, 0.7403]], "relaxed_in": "r²SCAN", "starting_structure": "a calculated one from the Materials Project"}, "values": {"static_permittivity": 14.7, "electronic_permittivity": 3.88, "ionic_permittivity": 10.9, "refractive_index": 1.97, "principal_refractive_indices": [1.948, 1.973, 1.986], "birefringence": 0.038, "reflectance_below_the_gap": 0.107, "electronic_polarisability_Å3_per_formula_unit": 14.1, "static_permittivity_tensor": [[14.4, 0, 0], [0, 15.4, 0], [0, 0, 14.4]], "electronic_permittivity_tensor": [[3.94, 0, 0], [0, 3.89, 0], [0, 0, 3.8]], "born_charges_e": [{"site": "La1", "mean": 4.02, "tensor": [[4.06, 0, -0.73], [0, 4.54, 0], [-0.83, 0, 3.45]]}, {"site": "La2", "mean": 3.93, "tensor": [[4.0, 0, 0.48], [0, 4.23, 0], [0.38, 0, 3.56]]}, {"site": "Zn", "mean": 1.71, "tensor": [[2.22, 0, 0.19], [0, 0.55, 0], [0.32, 0, 2.36]]}, {"site": "O1", "mean": -2.62, "tensor": [[-2.33, 0, 0.13], [0, -2.59, 0], [0.13, 0, -2.92]]}, {"site": "O2", "mean": -2.32, "tensor": [[-2.8, 0, -0.22], [0, -2.31, 0], [-0.18, 0, -1.86]]}, {"site": "O3", "mean": -2.3, "tensor": [[-2.41, 0, 0], [0, -2.02, 0], [0, 0, -2.48]]}, {"site": "O4", "mean": -2.41, "tensor": [[-2.74, 0, 0.12], [0, -2.39, 0], [-0.13, 0, -2.11]]}], "infrared_active_frequencies_cm-1": [68, 89, 97, 98, 111, 120, 123, 152, 162, 179, 188, 197, 205, 213, 231, 251, 263, 267, 287, 300, 306, 306, 389, 402, 437, 437, 497, 571, 621, 634, 635, 662], "permittivity_that_each_adds": [0.0, 0.01, 0.0, 0.12, 0.26, 0.02, 0.31, 0.63, 0.63, 0.39, 0.1, 0.4, 0.01, 0.01, 1.55, 2.42, 0.74, 1.84, 0.04, 0.18, 0.48, 0.03, 0.11, 0.07, 0.03, 0.04, 0.22, 0.16, 0.02, 0.0, 0.01, 0.02], "other_optical_frequencies_cm-1": [50, 56, 67, 74, 75, 76, 86, 92, 95, 96, 104, 111, 112, 121, 143, 147, 149, 158, 181, 206, 207, 220, 221, 229, 230, 233, 244, 259, 272, 277, 297, 298, 299, 305, 309, 314, 317, 322, 326, 326, 405, 462, 469, 493, 597, 607, 613, 635, 638], "highest_polar_longitudinal_frequency_cm-1": 673}, "ground_state": {"method": "r²SCAN", "program": "dft", "energy_above_hull_meV_per_atom": 37, "magnetic_order": "none"}, "notes_on_the_results": {"notes": ["The k-mesh may be coarse for the vibrations. It wasn't refined further, since a small error in their forces would change the static permittivity by under 4%.", "Of the 10.9 that the ions add to the mean permittivity, 2.42 comes from the vibration at 251 cm⁻¹ (kinetic energy 85% O and 11% La), 1.84 from that at 267 cm⁻¹ (91% O) and 1.55 from that at 231 cm⁻¹ (92% O). The lowest vibration that adds 0.1 or more is at 98 cm⁻¹ (62% La and 35% Zn), and adds 0.12. The polar vibrations' mean frequency, weighted by what each adds and taken over inverse squares, is 209 cm⁻¹.", "The lowest optical vibration's kinetic energy is 52% La and 39% Zn, and the highest one's 84% O and 15% Zn.", "The structure's symmetry forbids piezoelectricity."]}, "run_times": {"this_property": ["r²SCAN DFPT Γ-point phonons, permittivity and Born charges with their ground state (28 atoms, 20 k-points, further k-points of its own for the field's response): 87 s on 16 vCPUs (AMD EPYC)."]}}